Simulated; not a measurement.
{"material": "P4/nmm ZrSiS(001) on I4/mmm ZrAl₃(001)", "family": "joints between two conductors", "design": {"substrate": "ZrAl3", "film": "ZrSiS", "fit": 1}, "method": "One abrupt interface between two stoichiometric slabs in vacuum, at 0 K, with the film strained to the substrate. Indices are on the axes of each space group's standard setting. Each crystal was relaxed beforehand in r²SCAN+rVV10 in VASP. The learned potential PET-MAD ranked its faces and endings, and with D3 chose the arrangement, and but for magnetic metals and some other magnets set the film's thinning and inner displacements and each slab's far face, which DFT holds as they are. r²SCAN+rVV10 in our DFT code (PAW, 480 eV, dipole correction) relaxed up to 6 Å on each side of the interface, and the same atoms of each slab alone, for up to three pairs of endings. The values are those of the pair with the highest work of separation less the cost of its two cuts, which is the potential's less what the bare slabs gain in DFT.", "check_against_measurements": {"summary": "The works were compared with published values for 30 pairs. The 6 pairs of solid elements, whose values rest on estimated surface energies, were 0.27 J/m² off (root mean square), but the 24 of a metal on a carbide, nitride or boride, mostly measured as liquid drops and then raised by 28% (the median by which the solid metals' calculated surface energies exceed their liquids' measured surface tensions), were 1.3 J/m² too high on average, and their differences hardly beat predicting none (1.15 against 1.26 J/m²). The work functions of 41 faces, nearly all of elements, were 0.31 eV off, and 0.11 eV too low on average. Works between other compounds, and the distance, are unchecked. About a fifth of the library was added after this comparison: most of its magnets, ordered alloys and semimetals, every crystal of over 24 atoms, and those with Pr, Nd or a noble gas.", "properties": {"work of separation": {"bar": "missed, with an error in a change of 1.18 J/m², against a bar of 0.45 and 1.44 for predicting no change", "least_change_taken_as_resolved": "1.45 J/m²"}, "contact potential": {"bar": "missed, with an error in a change of 0.41 eV, against a bar of 0.30 and 0.82 for predicting no change", "least_change_taken_as_resolved": "0.45 eV"}}}, "warnings": ["Nothing tests how far the two crystals would react in time, or whether this interface could be grown. Other faces, endings or oxygen contents can give very different values."], "caution": "Some of these results are doubtful; see the notes after them.", "substrate": {"formula": "ZrAl3", "space_group": "I4/mmm", "lattice_lengths_A": [3.994, 3.994, 17.179], "face": "(001)", "cells_in_the_ending": 1, "outer_planes_before_relaxing": "ZrAl, Al₂ at 2.2 Å", "on_the_relaxed_bare_face": "each element's outermost atom lies at a depth of 0.0 Å for Al and 0.1 Å for Zr", "bare_work_function_eV": 4.22}, "film": {"formula": "ZrSiS", "space_group": "P4/nmm", "lattice_lengths_A": [3.544, 3.544, 8.116], "face": "(001)", "cells_in_the_ending": 1, "outer_planes_before_relaxing": "S, Zr at 0.9 Å", "on_the_relaxed_bare_face": "each element's outermost atom lies at a depth of 0.0 Å for S, 1.0 Å for Zr and 3.1 Å for Si", "note": "The lattice lengths are the unstrained crystal's, and the bare levels the strained film's.", "bare_work_function_eV": 4.87}, "fit": "5 cells of ZrSiS(001) on 4 of ZrAl₃(001), with [2-10] along [010], in 63.8 Å² and 124 atoms; the film is strained by +0.8% and +0.8% in the plane and −0.4% along its normal", "values": {"work_of_separation_J_per_m2": 1.27, "shortest_distance_across_A": 2.51, "contact_potential_eV": 0.64}, "standard_errors": {}, "definitions": {"work_of_separation_J_per_m2": "The energy to part the interface into two relaxed slabs, with the film still strained.", "shortest_distance_across_A": "The shortest distance between an atom of the substrate and one of the film.", "contact_potential_eV": "The film's work function less the substrate's, on the bare faces that join."}, "search": ["the learned potential PET-MAD, with D3's dispersion, relaxed 32 placings of 2 pairs of endings, and has a work of separation of 1.41 J/m² for this one", "ZrAl₃ ends, before relaxing and in one cell of its face, in ZrAl, Al₂ at 2.2 Å", "ZrSiS ends, before relaxing and in one cell of its face, in S, Zr at 0.9 Å"], "other_endings": ["in the same DFT with ZrAl₃ ending in Al₂, ZrAl at 2.2 Å, which ranks 0.26 J/m² behind: contact potential +0.62 eV and work of separation 0.98 J/m², with a bare work function of 4.24 eV for ZrAl₃ and S–Al nearest across (its joined cell's furthest atom, of Al, moved 0.22 Å)"], "bonding": "shortest distance across 2.51 Å (S–Zr, the film's atom first); contacts within 1.17 times their covalent radii and 0.7 Å of both atoms' shortest: S–Zr 11.0 per nm² at 2.51–3.07 Å, S–Al 3.1 per nm² at 2.60–2.63 Å, Zr–Zr 1.6 per nm² at 3.20 Å", "structure": {"cell_A": [[7.988, 0.0, 0.0], [0.0, 7.988, 0.0], [0.0, 0.0, 44.8]], "symbols": "Al Al Al Zr Al Al Zr Al Al Al Al Zr Al Al Zr Al Al Al Al Zr Al Al Zr Al Al Al Al Zr Al Al Zr Al Al Al Al Zr Al Al Zr Al Al Al Al Zr Al Al Zr Al Al Al Al Zr Al Al Zr Al Al Al Al Zr Al Al Zr Al S Zr Si Si Zr S S Zr Si Si Zr S S Zr Si Si Zr S S Zr Si Si Zr S S Zr Si Si Zr S S Zr Si Si Zr S S Zr Si Si Zr S S Zr Si Si Zr S S Zr Si Si Zr S S Zr Si Si Zr S", "substrate_atoms": 64, "positions_from_the_learned_potential_A": [[1.99, 3.99, 6.76], [3.99, 2.0, 6.76], [7.98, 7.99, 8.87], [1.99, 2.0, 8.96], [3.99, 2.0, 11.0], [1.99, 3.99, 11.0], [2.0, 2.0, 13.02], [3.99, 3.99, 13.13], [3.99, 2.0, 15.27], [2.0, 3.99, 15.27], [1.99, 2.0, 17.37], [3.99, 4.0, 17.52], [1.98, 7.98, 19.53], [7.99, 2.0, 19.57], [0.01, 7.97, 21.7], [2.0, 1.97, 21.48], [1.99, 7.99, 6.76], [3.99, 5.99, 6.76], [7.98, 3.99, 8.87], [1.99, 5.99, 8.96], [3.99, 5.99, 11.0], [1.99, 7.99, 11.0], [2.0, 5.99, 13.02], [3.99, 7.99, 13.13], [3.99, 5.99, 15.27], [2.0, 7.99, 15.27], [2.0, 5.99, 17.37], [3.99, 0.0, 17.52], [1.99, 3.99, 19.57], [0.0, 5.99, 19.56], [7.95, 4.03, 21.63], [2.05, 5.99, 21.47], [5.99, 3.99, 6.76], [7.98, 2.0, 6.76], [3.99, 7.99, 8.87], [5.99, 2.0, 8.96], [7.98, 2.0, 11.0], [5.99, 3.99, 11.0], [5.99, 2.0, 13.02], [7.99, 3.99, 13.13], [7.99, 2.0, 15.27], [5.99, 3.99, 15.27], [5.99, 2.0, 17.37], [0.0, 3.99, 17.52], [6.01, 0.02, 19.53], [3.98, 2.02, 19.53], [3.99, 0.0, 21.53], [5.96, 1.98, 21.47], [5.99, 7.99, 6.76], [7.98, 5.99, 6.76], [3.99, 3.99, 8.87], [5.99, 5.99, 8.96], [7.98, 5.99, 11.0], [5.99, 7.99, 11.0], [5.99, 5.99, 13.02], [7.99, 7.99, 13.13], [7.99, 5.99, 15.27], [5.99, 7.99, 15.27], [5.99, 5.99, 17.37], [0.0, 0.0, 17.52], [6.0, 4.0, 19.56], [4.01, 5.97, 19.53], [4.01, 3.98, 21.7], [5.97, 6.05, 21.46], [0.05, 3.93, 38.04], [2.45, 3.13, 37.1], [1.65, 4.73, 34.94], [0.85, 2.33, 34.94], [0.05, 3.93, 32.79], [2.45, 3.13, 31.91], [0.05, 3.93, 29.94], [2.45, 3.13, 29.07], [1.66, 4.74, 26.91], [0.86, 2.33, 26.91], [0.06, 3.93, 24.83], [2.45, 3.19, 23.78], [1.65, 0.74, 38.04], [4.05, 7.93, 37.1], [3.25, 1.53, 34.94], [2.45, 7.13, 34.94], [1.65, 0.73, 32.79], [4.05, 7.92, 31.91], [1.65, 0.73, 29.94], [4.05, 7.92, 29.07], [3.25, 1.54, 26.91], [2.44, 7.13, 26.91], [1.65, 0.74, 24.74], [4.04, 7.93, 24.02], [4.85, 2.34, 38.04], [7.24, 1.54, 37.1], [6.44, 3.13, 34.94], [5.65, 0.74, 34.94], [4.85, 2.33, 32.79], [7.24, 1.53, 31.91], [4.85, 2.33, 29.94], [7.24, 1.53, 29.07], [6.44, 3.12, 26.91], [5.65, 0.74, 26.91], [4.85, 2.33, 24.75], [7.29, 1.54, 23.78], [6.44, 7.13, 38.04], [0.85, 6.33, 37.1], [0.05, 7.92, 34.94], [7.24, 5.53, 34.94], [6.44, 7.12, 32.79], [0.85, 6.33, 31.91], [6.44, 7.12, 29.94], [0.85, 6.33, 29.07], [0.05, 7.92, 26.9], [7.24, 5.53, 26.91], [6.44, 7.13, 24.75], [0.79, 6.3, 23.74], [3.25, 5.53, 38.04], [5.65, 4.73, 37.1], [4.85, 6.33, 34.94], [4.05, 3.93, 34.94], [3.25, 5.53, 32.79], [5.65, 4.73, 31.91], [3.25, 5.53, 29.94], [5.65, 4.73, 29.07], [4.85, 6.32, 26.91], [4.05, 3.93, 26.9], [3.25, 5.54, 24.75], [5.67, 4.68, 23.75]], "relaxed_positions_A": [[1.99, 3.99, 6.76], [3.99, 2.0, 6.76], [7.98, 7.99, 8.87], [1.99, 2.0, 8.96], [3.99, 2.0, 11.0], [1.99, 3.99, 11.0], [2.0, 2.0, 13.02], [3.99, 3.99, 13.13], [3.99, 2.0, 15.27], [2.0, 3.99, 15.27], [1.99, 2.0, 17.39], [3.99, 4.0, 17.54], [1.98, 7.99, 19.54], [7.98, 2.02, 19.59], [0.01, 7.98, 21.7], [1.98, 1.98, 21.52], [1.99, 7.99, 6.76], [3.99, 5.99, 6.76], [7.98, 3.99, 8.87], [1.99, 5.99, 8.96], [3.99, 5.99, 11.0], [1.99, 7.99, 11.0], [2.0, 5.99, 13.02], [3.99, 7.99, 13.13], [3.99, 5.99, 15.27], [2.0, 7.99, 15.27], [1.99, 6.0, 17.39], [3.99, 0.01, 17.49], [1.98, 4.0, 19.59], [-0.01, 5.99, 19.57], [7.91, 4.1, 21.73], [2.05, 6.0, 21.51], [5.99, 3.99, 6.76], [7.98, 2.0, 6.76], [3.99, 7.99, 8.87], [5.99, 2.0, 8.96], [7.98, 2.0, 11.0], [5.99, 3.99, 11.0], [5.99, 2.0, 13.02], [7.99, 3.99, 13.13], [7.99, 2.0, 15.27], [5.99, 3.99, 15.27], [5.99, 2.0, 17.4], [-0.0, 3.99, 17.53], [5.99, 0.03, 19.53], [3.97, 2.01, 19.54], [3.98, 0.01, 21.54], [5.95, 1.98, 21.5], [5.99, 7.99, 6.76], [7.98, 5.99, 6.76], [3.99, 3.99, 8.87], [5.99, 5.99, 8.96], [7.98, 5.99, 11.0], [5.99, 7.99, 11.0], [5.99, 5.99, 13.02], [7.99, 7.99, 13.13], [7.99, 5.99, 15.27], [5.99, 7.99, 15.27], [5.99, 5.99, 17.39], [-0.01, 0.01, 17.53], [6.0, 4.0, 19.57], [4.0, 6.0, 19.53], [4.01, 3.99, 21.7], [5.95, 6.08, 21.49], [0.08, 3.9, 38.13], [2.48, 3.1, 37.19], [1.67, 4.7, 35.04], [0.88, 2.3, 35.04], [0.08, 3.9, 32.88], [2.47, 3.1, 32.01], [0.08, 3.9, 30.03], [2.47, 3.1, 29.16], [1.69, 4.71, 26.98], [0.89, 2.29, 26.99], [0.08, 3.89, 24.92], [2.48, 3.17, 23.82], [1.68, 0.71, 38.13], [4.07, 7.9, 37.19], [3.27, 1.5, 35.04], [2.47, 7.09, 35.04], [1.68, 0.7, 32.88], [4.07, 7.89, 32.01], [1.68, 0.7, 30.03], [4.07, 7.89, 29.16], [3.27, 1.51, 26.98], [2.46, 7.09, 26.98], [1.68, 0.71, 24.82], [4.06, 7.9, 24.05], [4.87, 2.3, 38.13], [7.27, 1.51, 37.19], [6.47, 3.1, 35.04], [5.67, 0.7, 35.04], [4.87, 2.3, 32.88], [7.27, 1.5, 32.01], [4.87, 2.3, 30.03], [7.27, 1.5, 29.16], [6.45, 3.09, 26.99], [5.68, 0.71, 26.98], [4.87, 2.3, 24.82], [7.32, 1.51, 23.83], [6.47, 7.1, 38.13], [0.88, 6.3, 37.19], [0.08, 7.89, 35.04], [7.27, 5.5, 35.04], [6.47, 7.09, 32.88], [0.88, 6.3, 32.01], [6.47, 7.09, 30.03], [0.88, 6.3, 29.16], [0.08, 7.89, 26.97], [7.26, 5.51, 26.98], [6.46, 7.1, 24.82], [0.79, 6.23, 23.76], [3.27, 5.5, 38.13], [5.67, 4.7, 37.19], [4.87, 6.3, 35.04], [4.07, 3.9, 35.04], [3.27, 5.5, 32.88], [5.67, 4.7, 32.01], [3.27, 5.5, 30.03], [5.67, 4.7, 29.16], [4.87, 6.28, 26.98], [4.07, 3.9, 26.97], [3.27, 5.51, 24.82], [5.73, 4.63, 23.77]], "largest_force_eV_per_A": 0.034}, "notes_on_the_results": {"warnings": ["ZrSiS has few states at its Fermi level, which its faces, strain or doping can therefore move, and it's calculated without spin–orbit coupling."]}, "run_times": ["structure search with the learned potential PET-MAD and D3 (124 atoms): 150 s on 16 vCPUs (AMD EPYC).", "r²SCAN+rVV10 relaxation of a slab in our DFT code, 5 runs (60 to 124 atoms): 35 to 105 s each on 16 vCPUs (AMD EPYC, Intel Xeon).", "r²SCAN+rVV10 single point of a slab in our DFT code, 2 runs (124 atoms): 167 to 263 s each on 60 vCPUs (Intel Xeon).", "r²SCAN+rVV10 single point of a slab in our DFT code, 3 runs (60 to 64 atoms): 55 to 195 s each on 16 vCPUs (Intel Xeon)."]}